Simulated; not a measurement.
{"formula": "TlHgGaF6", "space_group": "P312", "property": "point defect", "of": {"defect": "Tl vacancy"}, "method": {"name": "r²SCAN supercell at one k-point, searched from several starting structures in PBEsol, corrected for its size, and set against HSE06's band edges", "program": "VASP 6.6.1, with our DFT code for the band edges and the permittivity, and pydefect 0.10.1 for the correction"}, "notes": ["Charges from +1 to −1 were calculated, in a supercell of 54 atoms whose images lie 9.9 Å apart. There, at one mean-value k-point, away from Γ, VASP relaxed six defect structures with PBEsol, and then, with r²SCAN, the best at each charge that the defect held. A relaxation stops, often at its first step in the second functional, once it is predicted to gain under 4 meV more in the first or 8 meV in the second, and that gain is counted. One that runs out of steps may have up to 50 meV left. The size correction (after Kumagai and Oba) uses a static permittivity of 8.3 to 15.1 by axis.", "The band edges are HSE06's, by our DFT code, 3.9 eV apart. Aligned by the mean electrostatic potential, HSE06's valence-band top lies 0.43 eV below r²SCAN's, and its conduction-band bottom 0.48 eV above r²SCAN's, whose gap is 2.99 eV with the supercell's settings. These values leave out spin–orbit coupling, which narrows the ground state's gap by 0.03 eV. Unless it is said below, a deep level stays put while those edges move, so its depth changes by that edge's shift.", "The remaining notes are on the crystal's structure and ground state.", "Without spin–orbit coupling, the gap in r²SCAN of a halide of Tl or Pb is typically about 10% too narrow."], "caution": "Some of these results are doubtful; see the notes after them.", "values": {"stable_charges": null, "transition_levels": null, "formation_energy_with_fermi_level_at_valence_band_top_eV": null, "formation_energy_with_fermi_level_in_mid_gap_eV": null}, "structure": {"cell": {"a": 5.726, "c": 5.65}, "sites": [["Tl", "1a", 0, 0, 0], ["Hg", "1d", "1/3", "2/3", 0.5], ["Ga", "1f", "2/3", "1/3", 0.5], ["F", "6l", 0.4016, 0.0525, 0.6914]], "relaxed_in": "r²SCAN", "starting_structure": "a calculated one from the Alexandria database"}, "ground_state": {"method": "r²SCAN", "program": "our DFT code", "energy_above_hull_meV_per_atom": 36, "magnetic_order": "none"}, "notes_on_the_results": {"notes": ["The defect's levels aren't settled, since at a charge of +1 the whole cell rearranged. Started from the same rearrangement, the perfect supercell gains nothing that matters in PBEsol, so the rearrangement is the defect's own, and reaches too far for this cell.", "The study goes on without counting those runs of the defect, so none of the numbers below is settled. That leaves no calculated state at a charge of +1, though one there may be stable. It may lie far lower, so any formation energy below may be far too high, and any charge beyond those that were calculated is a guess. As the Fermi level rises through the gap, the defect's charge goes from 0 to −1. (0/−1) lies 1.48 eV above the valence-band top and 2.42 eV below the conduction-band bottom: its hole traps itself on a single Tl (one with 6 F neighbours). That comes from the closed shell's own orbital, counted from the band edge, which avoids the self-interaction that spreads such a carrier. This level moves with that edge, so HSE06's shift is no part of its depth.", "At a charge of −1, its 6 nearest F (at first 2.78 Å away) move about 0.1 Å outwards. At a charge of 0 the defect has the trapped hole. 55% of its orbital is on one Tl. The Tl's 6 bonds to F, of 2.72 to 2.78 Å, shorten by 0.22 Å.", "Formation energy, not settled: 0.35 eV with the Fermi level in mid-gap (0.82 eV at the valence-band top and −1.60 eV at the conduction-band bottom), under the conditions of growth that favour the defect most, with a chemical potential, counted from the element at 0 K, of −2.29 eV for Tl, in equilibrium with solid TlGaF₄ (structure by analogy), solid GaF₃ from the Materials Project and solid Tl₂F₅ (structure by analogy). Under the conditions that favour it least, it costs 0.48 eV more. Where the energy is below zero, the defect would form until it had moved the Fermi level. These energies put the crystal 36 meV per atom above its competing phases of other formulas, so it is taken as level with them, which narrows the chemical potentials' range or fixes them.", "At a charge of 0 the defect can capture an electron from the conduction-band bottom, which frees 2.42 eV. Its luminescence isn't settled, since its levels aren't, so these numbers are only for information. The atoms then move, by 7.1 amu^½ Å in mass-weighted distance, and give 1.37 eV to phonons, so the emission peaks at 1.05 eV. Of that relaxation, 0.54 eV is the correction for the cell's size, mostly for the ions' polarisation beyond it. The motion and its forces are only those within the cell. By the forces that set off that motion, the phonons' mean energy is 37 meV, and so the Huang–Rhys factor is 37. That makes the band 0.53 eV wide at half its height in the cold, and 0.67 eV at 300 K. The two states' parabolas cross 0.20 eV up, which is the classical barrier to capture without light. Any error in HSE06's gap passes into these energies.", "At a charge of +1 at least one starting structure didn't settle, or rearranged the whole cell, and is left out.", "These further numbers aren't settled. A state at a charge of +1 isn't counted, since the whole cell rearranged. If it is counted, then by r²SCAN's own states, at +1, 0 and −1, without the trapped one, (+1/−1) lies 1.25 eV above the valence-band top."], "on_the_method": {"known_error": "This sort of defect wasn't checked systematically, but donors' levels deeper than 0.1 eV were 0.4 eV from measured ones on average, and anion vacancies' 0.6 eV; formation energies were 0.5 eV off for Schottky and Frenkel pairs, nearly all in halides, and a like calculation of neutral oxygen vacancies was 0.8 eV off."}}, "run_times": {"this_property": ["Our DFT code, r²SCAN single point (9 atoms, 7×7×7 k-mesh): 8 s on 4 vCPUs (AMD EPYC).", "Our DFT code, HSE06 single point with band energies (9 atoms, 4×4×4 k-mesh, bands at 1 k-point): 15 s on 16 vCPUs (AMD EPYC).", "Our DFT code, r²SCAN single point with band energies (9 atoms, 5×5×5 k-mesh, bands at 4 k-points): 5 s on 4 vCPUs (AMD EPYC).", "Our DFT code, r²SCAN DFPT Γ-point phonons, permittivity and Born charges with their ground state (9 atoms, 4×4×4 k-mesh, further k-points of its own for the field's response): 11 s on 16 vCPUs (AMD EPYC).", "pydefect, finite-size charge corrections, 10 runs: 1 to 2 s each on 4 vCPUs (AMD EPYC), summing to 19 s.", "Its runs, timed or not, include those on the perfect crystal, and any on an element, but not those behind its hull of competing phases."]}}